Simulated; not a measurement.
{"material": "amorphous Zr₇₅Al₁₅Ta₁₀ oxide", "nominal_atomic_percent": {"Al": 5.04, "O": 66.39, "Ta": 3.36, "Zr": 25.21}, "how_its_cells_were_made": "The learned potential PET-MAD-S 1.6 cooled 6 melts of about 99 atoms (starting temperature 3500 to 4200 K) at 76 to 93 K/ps, with its pressure corrected to DFT's, to 45% of their starting temperature, and then to 300 K in a few ps. VASP, in r²SCAN+rVV10 without spin, then relaxed each glass's atoms and volume at 0 K. Springs kept the hot anions from pairing. So fast a quench leaves more disorder than a real glass has, and the composition may really crystallise or unmix.", "cell": "Number 5 of 6. One cell's values scatter about the glass's.", "atoms_in_the_cell": {"Al": 5, "O": 65, "Ta": 3, "Zr": 25}, "structure": {"method": "A learned potential's quench, last relaxed in r²SCAN+rVV10 by our DFT code.", "cubic_cell_side_angstrom": 10.53, "positions_angstrom": {"Al": [[4.72, 5.06, 1.92], [2.51, 8.3, 8.66], [9.65, 3.28, 0.19], [5.42, 0.16, 0.44], [8.15, 1.87, 8.37]], "O": [[5.33, 10.04, 5.76], [5.63, 8.75, 3.7], [9.25, 4.7, 9.82], [6.65, 4.47, 6.62], [9.65, 0.25, 2.46], [1.76, 3.07, 5.81], [9.2, 5.52, 7.07], [3.59, 4.76, 7.49], [1.76, 9.65, 9.56], [0.91, 0.67, 7.45], [1.13, 6.56, 5.22], [4.71, 9.26, 1.26], [9.46, 5.41, 4.68], [5.68, 6.12, 3.06], [5.01, 1.14, 3.33], [2.83, 8.62, 5.17], [5.94, 10.11, 9.37], [3.86, 3.52, 9.54], [8.67, 0.12, 8.27], [4.99, 6.86, 5.73], [8.89, 2.63, 6.74], [5.17, 2.92, 5.59], [6.56, 1.53, 7.37], [0.43, 3.39, 1.34], [3.83, 0.96, 0.37], [3.11, 9.66, 7.48], [7.1, 3.14, 9.18], [1.47, 2.31, 9.49], [1.01, 8.47, 1.63], [2.89, 7.63, 10.38], [7.41, 6.67, 5.46], [7.77, 0.99, 4.33], [3.16, 0.78, 5.22], [3.96, 1.8, 7.72], [1.26, 0.8, 0.92], [4.8, 3.74, 3.18], [1.34, 7.32, 7.72], [9.4, 1.95, 9.69], [5.84, 3.96, 1.01], [7.3, 3.77, 3.98], [7.5, 8.69, 0.92], [1.8, 5.34, 9.64], [3.15, 4.75, 1.15], [6.47, 8.32, 7.48], [0.27, 6.11, 2.45], [6.67, 1.08, 1.15], [0.64, 0.69, 4.59], [7.68, 6.84, 9.53], [9.04, 7.79, 7.69], [3.82, 7.2, 8.08], [5.86, 5.28, 8.87], [8.32, 3.47, 1.42], [9.73, 8.22, 3.55], [2.48, 2.37, 2.75], [0.68, 4.36, 7.63], [8.09, 8.99, 5.39], [10.46, 6.91, 10.51], [9.61, 9.36, 10.27], [5.24, 6.35, 0.59], [2.65, 9.87, 2.99], [10.11, 3.11, 3.9], [3.52, 4.96, 4.92], [0.24, 9.07, 5.69], [2.89, 6.96, 2.63], [8.13, 6.21, 1.7]], "Ta": [[1.7, 10.24, 6.07], [4.24, 10.16, 3.99], [6.32, 8.32, 5.56]], "Zr": [[10.52, 6.05, 8.68], [2.58, 9.63, 0.89], [7.92, 9.0, 9.16], [10.26, 3.93, 5.89], [3.38, 2.87, 4.51], [7.29, 6.24, 7.58], [2.65, 2.65, 0.56], [1.69, 6.31, 1.0], [9.47, 7.98, 1.38], [2.3, 3.17, 7.9], [7.3, 5.02, 10.52], [9.37, 4.76, 2.82], [0.16, 0.38, 9.41], [9.36, 10.21, 4.3], [5.63, 5.03, 4.79], [1.52, 7.89, 3.64], [6.0, 7.75, 1.82], [5.44, 3.36, 7.98], [7.22, 2.38, 5.54], [4.91, 0.08, 7.67], [2.97, 6.48, 6.26], [6.51, 2.58, 2.32], [3.89, 5.73, 9.5], [0.53, 1.67, 2.71], [9.55, 7.28, 5.7]]}}, "density": {"method": "The volume that VASP's r²SCAN+rVV10 gave after the learned potential's quench.", "known_error": "It was 4% from the measured density (root mean square) in 45 oxide glasses and dense films.", "g_per_cm3": 5.69}, "thermal_conductivity": {"method": "Calculated by the harmonic theory of Allen and Feldman, in r²SCAN+rVV10 without spin, by our plane-wave PAW DFT code. That relaxed the cell's atoms again at its volume, to 0.003 eV/Å, and found its force constants by perturbation theory, at 500 eV and Γ. They were interpolated to 4×4×4 wavevectors, with the long-ranged forces of the Born charges. A mode's diffusivity sums its couplings to the others by the heat flux, and we gave that sum's delta function a Gaussian's standard deviation of 1.2 meV, which is four spacings of the lower half of the modes. The modes have Bose–Einstein statistics, and the structure is frozen at every temperature. Anharmonicity, the long free paths of sound waves, any electrons' heat and a film's interfaces are left out.", "known_error": "It usually reads low, and it failed its check on films. For about 55 bulk oxide glasses at room temperature, it gave a median 0.8 of the measured value, and 0.65 to 1.1 for eight in ten. About a quarter of those were measured as diffusivities, which we multiplied by our own heat capacities. For 19 oxide and nitride films the median was 0.8 too, but that range was 0.5 to 1.6, and it predicted the changes between one laboratory's films no better than assuming none. In–Zn and In–Ga–Zn oxides read 0.45 to 0.75, and no oxide of Hf or Zr could be checked. Other temperatures are nearly unchecked, and the cold values can be much lower still, as Si₃N₄'s was at 100 K.", "at_300_k_w_per_m_k": 1.04, "along_x_y_and_z_at_300_k_w_per_m_k": [1.04, 0.992, 1.1], "by_temperature_w_per_m_k": {"100 K": 0.479, "150 K": 0.694, "200 K": 0.851, "250 K": 0.964, "300 K": 1.04, "400 K": 1.14, "500 K": 1.2, "600 K": 1.23}}, "dielectric_response": {"method": "Perturbation theory in r²SCAN+rVV10 by our DFT code, on a shifted 2×2×2 mesh, with the ions' part from the harmonic modes at Γ. One soft mode can dominate that part in a cell.", "known_error": "These weren't themselves checked against measurements. In 356 oxide cells both constants were a median 2% above those of a method in VASP, whose static constant erred by about 25% against measured oxides. That one was 1.6 to 1.8 times too high for five of nine films with much La or Zr, and only 0.4 to 0.6 of the four highest measured constants, those of Nb₂O₅, SrTa₂O₆, LaLuO₃ and a bismuth borate.", "electronic_dielectric_constant": 4.6, "static_dielectric_constant": 23.7, "mean_born_charges_e": {"Al": 3.05, "O": -2.47, "Ta": 5.99, "Zr": 5.09}}, "run_times": ["r²SCAN+rVV10 relaxation, perturbation theory with a field and Allen–Feldman sums in our DFT code (98 atoms): 466 s on 16 vCPUs (AMD EPYC)."]}